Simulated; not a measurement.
{"formula": "Sr3Ni2Ge3", "space_group": "Cmcm", "property": "relaxed structure and formation energy", "method": {"name": "r²SCAN", "program": "dft", "known_error": "On alloys and other crystals with few anions or none in our tests, it missed measured formation enthalpies by 0.05 eV per atom and volumes by 1.5% on average. Its competing phases and elements may have used any of our builds. Put on one zero, their energies agreed within 0.13 meV per atom in nine of ten, but about one magnetic run in fifty ended in another state."}, "notes": ["The hull is built from a list of measured and predicted phases of these elements, in the same method. Most of those were relaxed by a learned potential and then loosely by DFT, which in a few left the potential's cell as it was.", "In our tests the cohesive energies of 22 transition metals missed by 0.4 eV per atom on average, and a compound carries its elements' errors in proportion.", "The states at the Fermi level are averaged over about 0.1 eV.", "A label such as Sr1 counts that element's sites, in the structure's order.", "The formation energy is relative to fcc Sr (ferromagnetic in r²SCAN, unlike the real metal; the moments lower that metal by about 8 meV per Sr atom), ferromagnetic fcc Ni and diamond Ge.", "Our list of phases has no other structure of this formula, so none was compared."], "structure": {"cell": {"a": 4.234, "b": 11.692, "c": 14.909}, "sites": [["Sr", "4c", 0, 0.1396, 0.25], ["Sr", "8f", 0, 0.4312, 0.1058], ["Ni", "8f", 0, 0.2724, 0.6017], ["Ge", "4c", 0, 0.8315, 0.25], ["Ge", "8f", 0, 0.1689, 0.0412]], "relaxed_in": "r²SCAN", "before_relaxation": {"source": "a guess, made by putting other elements into a known structure and scaling its cell", "space_group": "Cmcm", "cell": {"a": 4.443, "b": 11.122, "c": 14.879}, "sites": [["Sr", "4c", 0, 0.1318, 0.25], ["Sr", "8f", 0, 0.421, 0.1104], ["Ni", "8f", 0, 0.2878, 0.596], ["Ge", "4c", 0, 0.8278, 0.25], ["Ge", "8f", 0, 0.1372, 0.0384]]}}, "values": {"formation_energy_eV_per_atom": -0.483, "energy_above_hull_meV_per_atom": 113, "cohesive_energy_eV_per_atom": 3.77, "band_gap_eV": 0.0, "states_at_fermi_level_per_eV_per_atom": 0.72, "unenhanced_sommerfeld_coefficient_mJ_per_K2_per_mol_of_atoms": 1.7, "density_g_per_cm3": 5.38, "volume_Å3_per_atom": 23.06, "magnetic_order": "none", "dimensions_of_bonding": 3, "is_polar": false, "nearest_neighbours_Å": {"Ni–Ge": 2.4, "Sr–Ge": 3.09, "Sr–Ni": 3.19}, "neighbours": {"Sr1": "5 Ge (2 at 3.09, 2 at 3.13 and 1 at 3.60 Å), 4 Ni at 3.23 Å and 4 Sr at 3.88 Å", "Sr2": "4 Ni (2 at 3.19, 1 at 3.47 and 1 at 3.61 Å), 7 Ge at 3.21 to 3.62 Å and 3 Sr (1 at 3.54 and 2 at 3.88 Å)", "Ni": "4 Ge (2 at 2.40, 1 at 2.45 and 1 at 2.52 Å) and 5 Sr (2 at 3.19, 2 at 3.23 and 1 at 3.47 Å)", "Ge1": "2 Ni at 2.52 Å (122° apart) and 7 Sr (2 at 3.09, 4 at 3.23 and 1 at 3.60 Å)", "Ge2": "3 Ni (2 at 2.40 and 1 at 2.45 Å), 2 Ge at 3.10 Å and 6 Sr at 3.13 to 3.62 Å"}, "shortest_distances_of_other_pairs_Å": {"Ni–Ni": 3.74}, "lowest_mixture_of_other_formulas": [{"formula": "SrNiGe", "space_group": "P2_13", "share_of_atoms": 0.75, "formation_energy_eV_per_atom": -0.554, "structure_is_by_analogy": true}, {"formula": "SrGe", "space_group": "Cmcm", "share_of_atoms": 0.25, "formation_energy_eV_per_atom": -0.721, "structure_is_from": "the Materials Project"}], "energy_above_that_mixture_meV_per_atom": 113}, "notes_on_the_results": {"notes": ["DFT reaches this structure both by itself and after a learned potential has taken the relaxation's first steps. No distortion of lower symmetry was looked for, except any that an order of spins or orbitals brings, so the crystal may be unstable against one.", "The SrNiGe in the mixture lies 3 meV per atom below a measured form, which is in space group Pnma (COD 4335169).", "No lower state came from starting with parallel or opposed spins."]}, "run_times": {"relaxation_and_ground_state": ["The learned potential PET-OMat, first guess at the structure, which DFT may not use (16 atoms): 15 s on 4 vCPUs (AMD EPYC).", "r²SCAN single point, 3 runs (16 atoms): from 17 s (24 k-points, spin-polarised) to 38 s (96 k-points, light settings) on 4 vCPUs, summing to 73 s.", "r²SCAN single point, 9 runs: from 8 s to 48 s (both of those: 16 atoms, 96 k-points, spin-polarised, light settings) on 16 vCPUs, summing to 2.8 min.", "r²SCAN relaxation, 2 runs (16 atoms, 6 steps): 7 s (40 k-points) and 12 s (120 k-points) on 16 vCPUs (AMD EPYC).", "r²SCAN single point with band energies (16 atoms, 180 k-points, bands at 130 k-points): 17 s on 16 vCPUs (AMD EPYC).", "Together these used 60 vCPU-minutes."]}}